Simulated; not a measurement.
{"formula": "SrFeF4", "space_group": "I4/mcm", "property": "band gap and magnetic moments under pressure", "method": {"name": "r²SCAN+U (U = 2.5 eV on Fe), from cells of slightly less and more volume with the shape and atoms relaxed, at 0 K", "program": "dft", "known_error": "In our tests of r²SCAN on nine mostly stiff crystals without moments, the gap's dE/d ln V was on average 1.0 eV from the measured one and its dE/dP 7 meV per GPa, though a soft crystal's error per GPa can be many times that, and those tests say nothing of a magnet's slopes."}, "notes": ["The remaining notes are on the crystal's structure and ground state.", "In our tests on five chlorides and bromides, the gap in r²SCAN with a U was up to 1.5 eV too narrow. We have tested no fluoride, whose gap may be several eV too narrow.", "r²SCAN+U can choose the wrong magnetic order, or give one to a crystal that really has none."], "caution": "The crystal's structure or ground state is in some doubt; see the notes after the results.", "values": {"gap_slope_with_pressure_meV_per_GPa": -19.3, "gap_slope_with_log_volume_eV": 1.34, "least_direct_gap_slope_with_log_volume_eV": 1.41, "log_moment_slope_with_log_volume": 0.04, "hydrostatic_bulk_modulus_GPa": 69.4}, "structure": {"cell": {"a": 5.697, "c": 10.898}, "sites": [["Sr", "4a", 0, 0, 0.25], ["Fe", "4d", 0, 0.5, 0], ["F", "16l", 0.1767, 0.6767, 0.1261]], "relaxed_in": "r²SCAN+U (U = 2.5 eV on Fe)", "starting_structure": "a calculated one from the Alexandria database"}, "ground_state": {"method": "r²SCAN+U", "program": "dft", "energy_above_hull_meV_per_atom": 58, "band_gap_eV": 3.48, "magnetic_order": "antiferromagnetic", "kind_of_order_is_decided_in_this_method": false}, "notes_on_the_results": {"notes": ["With 2% less and more volume (steps of 0.02 in ln V), and the shape and atoms relaxed, in the same magnetic order, the pressure changes by +1.45 and −1.33 GPa, which is a bulk modulus of 69.4 GPa. Each 1% of volume changes a by 0.40% and c by 0.20%.", "The r²SCAN+U gap changes by −29 meV when squeezed and by +25 meV when stretched, so dE/d ln V is 1.34 eV and dE/dP is −19.3 meV per GPa.", "The least direct gap changes by −30 meV when squeezed and by +26 meV when stretched, so its dE/d ln V is 1.41 eV and its dE/dP is −20.3 meV per GPa.", "The integral of the spin density's size, which is 0.68 μB per atom, changes by −0.08% when squeezed and by +0.07% when stretched, so d ln m/d ln V is 0.04.", "The remaining notes are on the crystal's structure and ground state.", "Another structure of this formula, one built by analogy with a form of BaFeF₄, in space group Cmc2_1, lies 24 meV per atom below the crystal.", "The magnetic order is undecided, since the lowest states are too close to rank with confidence."]}, "run_times": {"this_property": ["r²SCAN+U relaxation in a fixed cell, 5 runs (24 atoms, 128 k-points, spin-polarised): from 13 s (3 steps) to 30 s (4 steps) on 16 vCPUs (AMD EPYC), summing to 1.9 min.", "r²SCAN+U single point with band energies, 3 runs (24 atoms, 128 k-points, bands at 46 k-points, spin-polarised): 19 to 28 s each on 16 vCPUs (AMD EPYC), summing to 71 s.", "Together these used 49 vCPU-minutes."]}}